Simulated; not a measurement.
{"formula": "YCu3O2(SeO3)2Cl", "space_group": "Pmmn", "property": "refractive index and optical absorption", "method": {"name": "r²SCAN by independent particles, moved to HSE06's gap, without excitons, local fields, phonons or spin–orbit coupling", "program": "dft", "known_error": "We have no test on magnets, and in our tests on 54 other crystals with direct gaps over 1.2 eV, it missed the refractive index measured below the gap by 3% on average."}, "notes": ["The onsets share the error of HSE06's gap. In our tests on nine magnetic oxides of copper, HSE06's gap was always wider than the measured one, by 1.4 eV on average.", "The remaining notes are on the crystal's structure and ground state.", "r²SCAN can choose the wrong magnetic order, or give one to a crystal that really has none."], "caution": "Some of these results are doubtful; see the notes after them.", "values": {"refractive_index_at_long_wavelengths": 1.94, "electronic_permittivity": 3.75, "refractive_index_at_589_nm": 1.99, "refractive_index_at_589_nm_by_polarisation": {"along a": 2.02, "along b": 2.0, "along c": 1.94}, "birefringence_at_long_wavelengths": 0.067, "birefringence_at_589_nm": 0.078, "abbe_number": 25, "onset_of_direct_absorption_at_1_per_μm_eV": 3.75, "onset_above_band_gap_eV": 0.38, "onset_of_direct_absorption_at_10_per_μm_eV": 3.89, "direct_absorption_at_589_nm_per_μm": 0, "efficiency_of_an_ideal_solar_cell_0.5_μm_thick_by_direct_absorption_percent": 0.6}, "structure": {"origin_choice": 2, "cell": {"a": 6.291, "b": 9.458, "c": 6.99}, "sites": [["Y", "2a", 0.25, 0.25, 0.2646], ["Cu", "2a", 0.25, 0.25, 0.795], ["Cu", "4c", 0, 0, 0], ["Se", "4e", 0.25, 0.5601, 0.591], ["Cl", "2b", 0.25, 0.75, 0.1437], ["O", "4e", 0.25, 0.1114, 0.9955], ["O", "4e", 0.25, 0.1199, 0.5753], ["O", "8g", 0.0384, 0.5877, 0.7396]], "relaxed_in": "r²SCAN", "starting_structure": "a calculated one from the Materials Project"}, "ground_state": {"method": "r²SCAN", "program": "dft", "energy_above_hull_meV_per_atom": 0, "magnetic_order": "ferromagnetic", "kind_of_order_is_decided_in_this_method": false}, "notes_on_the_results": {"notes": ["Every transition is moved up by 2.27 eV, which makes the least direct gap 3.52 eV, as in HSE06. The band gap in HSE06 is 3.36 eV, and without a phonon or the flip of a spin nothing is absorbed between the two.", "The transition across r²SCAN's least direct gap, at Γ, is forbidden or nearly so: its Kane energy 2|p|²/m is under 0.01 eV. The first transition at that point whose mean Kane energy is 1 eV or more lies 2.52 eV higher.", "Some polarisation reaches 1 per μm at 3.62 eV, and at 3.80 eV all of them do, a spread of 0.18 eV. By axis, it is first reached at 3.80 eV along a, 3.62 eV along b and 3.74 eV along c.", "Up to 11 eV, the mean ε₂, smoothed by 0.1 eV, has peaks of 2.8 at 4.9 eV and 2.5 at 6.9 eV.", "The shift exceeds the gap that it corrects, so the strength of the absorption near the edge is uncertain. Where that absorption is strong, the index is uncertain too, even at long wavelengths. In a magnet one shift for all transitions is crude, and those within an ion's own shell, which colour many such crystals, are missing.", "The remaining notes are on the crystal's structure and ground state.", "The magnetic order is undecided, since the lowest states are too close to rank with confidence.", "The gap depends on the order: in r²SCAN and on the same k-points, another state, with opposed spins and no net moment, has a gap that is 0.11 eV wider.", "Without a U, the gap in r²SCAN of a compound with moments on an open d shell can be several times too narrow."]}, "run_times": {"this_property": ["HSE06 single point with band energies (30 atoms, 24 k-points, bands at 7 k-points, spin-polarised): 82 s on 16 vCPUs (AMD EPYC).", "r²SCAN single point with independent-particle optics (30 atoms, 96 k-points, 48-point k-mesh for the optics, 258 bands, k·p interpolation between the k-points, spin-polarised): 83 s on 16 vCPUs (AMD EPYC).", "r²SCAN single point with independent-particle optics (30 atoms, 96 k-points, 1 k-point for the optics, 49 empty bands, spin-polarised): 75 s on 16 vCPUs (AMD EPYC).", "Together these used 64 vCPU-minutes."]}}